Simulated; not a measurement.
{"formula": "SmNi2As2", "space_group": "P4/nmm", "property": "electron–phonon coupling and superconductivity", "method": {"name": "Harmonic phonons and their coupling to the electrons by linear response in r²SCAN, without spin–orbit coupling, and then the isotropic Eliashberg equations, with an assumed μ* of 0.13, the conventional value (arXiv:cond-mat/9604124), which we take at the phonons' root mean square energy", "program": "our DFT code", "known_error": "In our tests on 39 superconductors it gave 0.3 to 5.5 times the measured transition temperature, and typically 1.3 times, on 20 its λ was typically 1.5 times the value inferred from experiment, and a few metals that hardly superconduct, or don't, got transitions of up to 12 K, but no crystal in those tests has 4f moments."}, "notes": ["The mesh of phonons stands for a supercell 12 Å wide. The electrons' smearing of 0.4 eV, with which the phonons were calculated, can hide a weak charge-density wave. For the sums over the Fermi surface, the phonons and their coupling were interpolated onto a much denser mesh.", "The 4f moments of Sm, which would break the pairs and could remove any transition, are left out.", "In our test, V and two compounds of Ni got three to five times their measured transitions, and other crystals that are rich in V, Cr or Ni may too.", "Our own script gets the gap at 0 K, which is Δ and not 2Δ, from the isotropic transition by Mitrović's fit, the coherence length from that gap, and the penetration depth from λ and the plasma energy, as means over directions for a crystal without defects.", "The remaining notes are on the crystal's structure and ground state.", "Sm is calculated as trivalent, with its 4f electrons held in the core, so their moment and levels are left out. Its PAW file is pslibrary's, regenerated with an added f projector that was set by agreement with VASP."], "caution": "Some of these results are doubtful; see the notes after them.", "structure": {"origin_choice": 2, "cell": {"a": 4.17, "c": 9.323}, "sites": [["Sm", "2c", 0.25, 0.25, 0.2475], ["Ni", "2a", 0.75, 0.25, 0], ["Ni", "2c", 0.25, 0.25, 0.6182], ["As", "2b", 0.75, 0.25, 0.5], ["As", "2c", 0.25, 0.25, 0.8709]], "relaxed_in": "r²SCAN", "starting_structure": "a calculated one from the Materials Project"}, "values": {"electron_phonon_coupling_lambda": 0.48, "lambda_by_the_element_that_moves": {"Sm": 0.1, "Ni": 0.22, "As": 0.15}, "three_lowest_branches_share_of_lambda_percent": 45, "most_strongly_coupled_share_of_the_zone_that_gives_half_of_lambda_percent": 37, "superconducting_temperature_without_4f_moments_K": 0.62, "superconducting_temperature_at_other_mu_star_without_4f_moments_K": {"0.10": 1.1, "0.16": 0.3}, "superconducting_temperature_anisotropic_without_4f_moments_K": 1.4, "superconducting_temperature_by_mcmillans_formula_without_4f_moments_K": 0.72, "superconducting_temperature_by_allen_and_dynes_formula_without_4f_moments_K": 0.73, "superconducting_gap_without_4f_moments_meV": 0.095, "gap_spread_without_4f_moments_percent": 150, "london_penetration_depth_without_4f_moments_nm": 60, "coherence_length_without_4f_moments_nm": 820, "sommerfeld_coefficient_with_phonon_enhancement_mJ_per_K2_per_mol_of_formula_units": 5.7, "states_of_both_spins_at_fermi_level_per_eV_per_atom": 0.33, "plasma_energy_eV": 4.0, "root_mean_square_fermi_speed_1e6_m_per_s": 0.55, "coupling_weighted_logarithmic_mean_phonon_energy_meV": 11, "coupling_weighted_root_mean_square_phonon_energy_meV": 14, "lambda_times_mean_square_phonon_energy_meV2": 93, "phonon_energy_below_which_half_of_lambda_lies_meV": 9.6, "highest_phonon_energy_meV": 33}, "ground_state": {"method": "r²SCAN", "program": "our DFT code", "energy_above_hull_meV_per_atom": 6, "magnetic_order_without_4f_moments": "none"}, "notes_on_the_results": {"notes": ["The anisotropic transition temperature is from equations that let the gap vary over the Fermi surface, and follow the density of states away from the Fermi level. At a quarter of that temperature, the middle 90% of the states at the Fermi level have gaps of 0.02 to 0.25 meV, a spread of 151% of their mean.", "With an eighth of the points on the mesh for the Fermi surface, λ comes out within 1%, and the transition within 0.1 K. The full mesh's density of states is within 3% of the converged one. The phonons' own mesh wasn't refined. At q = (0, 0, 0.5), q = (0.5, 0, 0.5) and q = (0.5, 0.5, 0.5) in the reciprocal axes of the cell that is given, where a distortion would double the primitive cell, the phonons are merely interpolated, so an instability there could be missed.", "A run warned that the anisotropic equations gave gaps of both signs. An assumed μ* can then stand for too little repulsion, so their transition temperature may be too high.", "The remaining notes are on the crystal's structure and ground state.", "Learned potentials relaxed some other structures of this formula and put them higher, and DFT didn't calculate them, so one may still be lower."]}, "run_times": {"this_property": ["Our DFT code, r²SCAN single point, 2 runs (10 atoms): 10 s (64 k-points) and 30 s (576 k-points) on 4 vCPUs (Intel Xeon).", "Our DFT code, r²SCAN relaxation (10 atoms, 256 k-points, 4 steps): 8 s on 16 vCPUs (Intel Xeon).", "Our DFT code, r²SCAN DFPT electron–phonon coupling with its ground state, Boltzmann resistivity and Eliashberg equations (10 atoms, 216 k-points, 8-point q-mesh, 4,096-point fine k- and q-mesh): 40 min on 60 vCPUs (Intel Xeon).", "Together these used 40 vCPU-hours."]}}